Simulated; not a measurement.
{"formula": "Tl2CuNiCl6", "space_group": "I4/mmm", "property": "effective masses", "method": {"name": "r²SCAN+U without spin–orbit coupling or phonons, as the bare bands' conductivity masses, averaged over each edge's carriers at 300 K", "program": "The DFT code and BoltzTraP2 26.3.1", "known_error": "We have no test on magnets, whose masses depend strongly on the functional and the U."}, "notes": ["A carrier's mass is the harmonic mean over directions.", "The distance to the next band is the least at one k-point, among the states within 0.1 eV of the edge.", "Spin–orbit coupling splits a degenerate valence top, and can make the holes' density-of-states mass lighter.", "The moments are held in their order, which a real crystal may have lost at 300 K. Another order, even of nearly the same energy, can halve or double a heavy mass.", "These masses can depend strongly on the U, and with the same U two codes differed by a quarter in one of our tests. Real carriers in such a crystal may hop as small polarons, which are left out.", "The remaining notes are on the crystal's structure and ground state.", "r²SCAN binds monovalent Cu in halides too weakly against divalent Cu and the metal, by 0.3 to 0.5 eV for each Cu atom in our tests against measurement. So it makes the real CuCl, CuBr and CuI unstable, and halides with less Cu too stable.", "r²SCAN+U can choose the wrong magnetic order, or give one to a crystal that really has none."], "caution": "Some of these results are doubtful; see the notes after them.", "structure": {"cell": {"a": 6.744, "c": 10.242}, "sites": [["Tl", "4d", 0, 0.5, 0.25], ["Cu", "2a", 0, 0, 0], ["Ni", "2b", 0, 0, 0.5], ["Cl", "4e", 0, 0, 0.2748], ["Cl", "8h", 0.2411, 0.2411, 0]], "relaxed_in": "r²SCAN+U (U = 2.4 eV on Ni)", "starting_structure": "a calculated one from the Alexandria database"}, "values": {"electron_mass_mₑ": 2.8, "electron_masses_by_direction_mₑ": {"in the ab plane": 2.1, "along c": 8.7}, "electron_density_of_states_mass_mₑ": 8.0, "effective_density_of_conduction_states_at_300_K_per_cm3": 5.7e+20, "distance_to_the_next_conduction_band_of_its_spin_eV": 1.29, "hole_mass_mₑ": 1.8, "hole_masses_by_direction_mₑ": {"in the ab plane": 1.3, "along c": 13}, "hole_density_of_states_mass_mₑ": 8.5, "effective_density_of_valence_states_at_300_K_per_cm3": 6.3e+20, "distance_to_the_next_valence_band_of_its_spin_eV": 0.0}, "ground_state": {"method": "r²SCAN+U", "program": "dft", "energy_above_hull_meV_per_atom": 37, "magnetic_order": "antiferromagnetic"}, "notes_on_the_results": {"notes": ["Two bands of one spin meet at the valence top, to within 5 meV.", "The gap of these bands, 1.11 eV, is well under HSE06's, 2.04, but HSE06 can overstate the gaps of such compounds, so either may be the nearer.", "The magnetic cell is twice as large as the crystal's primitive cell. That folds the bands, so the next band can be the same one, brought from another wavevector.", "The remaining notes are on the crystal's structure and ground state.", "The crystal has moments on Cu, which has no U, and in our tests on such compounds the gap in r²SCAN+U was typically a third of HSE06's."]}, "run_times": {"this_property": ["r²SCAN+U single point with band energies, 7 runs (20 atoms, 100 k-points, spin-polarised): from 12 s (bands at 1 k-point) to 2.5 min (bands at 320 k-points) on 16 vCPUs, summing to 7.2 min.", "BoltzTraP2, band interpolation and Boltzmann transport (20 atoms, 22 bands, 409 irreducible k-points): 9 s on 4 vCPUs (AMD EPYC).", "Together these used 1.9 vCPU-hours."]}}